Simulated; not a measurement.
{"formula": "CsAuCl2", "space_group": "R-3m", "property": "spin–orbit splittings at the band edges", "method": {"name": "r²SCAN with spin–orbit coupling", "program": "dft", "known_error": "In our tests on 11 semiconductors with no atom heavier than tellurium, r²SCAN's split-off energies were typically 5% under the measured ones (in Carrier and Wei, arXiv:cond-mat/0403409), while its gaps are usually too narrow, and its spin splittings have had only one test against measurement (Sakano et al., arXiv:1205.3005)."}, "notes": ["The bands, and so the gap, were made self-consistent with spin–orbit coupling, with no atom moved.", "The crystal has an inversion, which with time reversal keeps every level twofold, so no band's spins are split.", "Coordinates of k are in the reciprocal axes of the conventional cell.", "The remaining notes are on the crystal's structure and ground state.", "In our tests on compounds of Rh, Ir, Pd, Pt or Au with oxygen or a halogen, the gap in r²SCAN+rVV10 was typically 30 to 50% narrower than HSE06's, which may itself be too wide.", "With spin–orbit coupling a gap in r²SCAN+rVV10 is usually too narrow, so it needn't be nearer the real one than the gap without."], "structure": {"cell": {"a": 5.621, "c": 20.693}, "sites": [["Cs", "3a", 0, 0, 0], ["Au", "3b", 0, 0, 0.5], ["Cl", "6c", 0, 0, 0.3905]], "relaxed_in": "r²SCAN+rVV10", "starting_structure": "a calculated one from the Alexandria database"}, "values": {"r²SCAN_gap_without_the_coupling_eV": 4.02, "r²SCAN_gap_with_the_coupling_eV": 3.76, "valence_top_at": "zone-boundary point k = (0, 0, 1.5)", "conduction_bottom_at": "Γ", "valence_spin_splitting_meV": 0, "valence_spin_splitting_coefficient_α_eV_Å": 0, "conduction_spin_splitting_meV": 0, "conduction_spin_splitting_coefficient_α_eV_Å": 0}, "ground_state": {"method": "r²SCAN+rVV10", "program": "dft", "energy_above_hull_meV_per_atom": 167, "magnetic_order": "none"}, "notes_on_the_results": {"notes": ["Without the coupling, neither edge is a threefold level that lies clear of the other bands, so no split-off energy is given."]}, "run_times": {"this_property": ["r²SCAN single point, 2 runs (4 atoms): 6 s (4×4×4 k-mesh) and 13 s (245 k-points) on 4 vCPUs (Intel Xeon).", "r²SCAN single point with band energies, 2 runs (4 atoms, 4×4×4 k-mesh): 6 s (bands at 17 k-points) and 16 s (bands at 51 k-points) on 4 vCPUs (Intel Xeon).", "r²SCAN+SOC single point with band energies (4 atoms, 4×4×4 k-mesh, with a search for the band edges over many further k-points): 8 s on 16 vCPUs (Intel Xeon).", "Together these used 4.9 vCPU-minutes."]}}